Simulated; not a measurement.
{"material": "Ba2Mg3Si4", "space_group": "C2/m (12)", "method": "Plane-wave PAW DFT in our DFT code, on a perfect, fully ordered crystal, which may really be disordered, or stable only at another pressure or temperature. The main method, r²SCAN, relaxed it at 0 K within its space group, and searched its primitive cell for a lower electronic or magnetic state. Its Fermi surface is in r²SCAN, PBEsol, LAK (the meta-GGA of Lebeda, Aschebrock and Kümmel), HSE06 and r²SCAN with spin–orbit coupling, all from that structure and any moments, with no further search. Spin–orbit coupling is left out unless it's named. The interpolated bands were cut into sheets at a row of energies, for a thermal mean at 295 K, and Chambers's formula was summed over the electrons' semiclassical orbits on them, without magnetic breakdown. Except in any section on phonons, the scattering isn't calculated. Every state is assumed to have either the same mean free path λ or the same relaxation time, whose size then cancels from the weak-field Hall coefficient. In r²SCAN, PBEsol and r²SCAN with spin–orbit coupling the sheets are the program's coarser ones, since the run with the usual ones failed. The Hall tensors for assumed scattering in r²SCAN, PBEsol and r²SCAN with spin–orbit coupling, at 295 K, and any bands' parts of them, come instead from further runs, in which our own code summed the weak-field limit of Chambers's formula over the sheets' triangles, with no orbits. Those sheets were cut at the usual accuracy, though in PBEsol and r²SCAN with spin–orbit coupling without the program's optional refinement.", "definitions": "The Hall tensor R is that of E = (R B) × J, and is negative for electrons. Its mean is a third of its trace. The Hall density is 1/|eR|, from that mean, and counts the carriers only for a single round pocket. ρλ is the resistivity times an equal path, and its mean is that of the mean conductivity. The Hall mobility is the size of the mean R over the mean resistivity, so in an anisotropic metal it mixes directions. It's left out where the anisotropy is extreme, or puts it above the mobility for every choice of axes. The ballistic conductance is per area of the named plane. x lies along a, y in the plane of a and b, and z at right angles to both.", "tests": "Our tests, as shares of a Hall tensor's largest component (or of 0.5e-10 m³/C, if that is more), for assumed scattering: in the main method, finer meshes and sheets moved about 4,000 metals' tensors at 0 K by a median 0.3%, about one in 100 by over 10%, and the worst by 56%. Our own sum over the triangles stands in for the orbits where the usual sheets failed, where ρλ differs over tenfold between directions, or where the tensors at 0 and 295 K lie very far apart. In PBEsol, VASP with BoltzTraP2 repeated 131 cells of up to 8 atoms within a median 2.5% for equal paths and 5% for equal times, though a tenth were over about 20% off, and the worst 73%. The finer settings moved the mean transverse magnetoresistance at 100 T nm by a median 0.3% of itself and up to 20%, where it's over 0.001%. HSE06's k-mesh is twice as coarse as the others', and neither it nor the phonons' meshes were tested.", "lab_check": "Our Hall coefficients missed their lab check, which was fixed beforehand for equal paths. In 15 nonmagnetic compounds at room temperature, two of them silicides and none an aluminide, the main method's differed from the measured ones by a median 59%, with one sign wrong, and 5 of 14 elements' signs were wrong too. For equal times the compounds' differed by 57%, with no sign wrong. With the phonons' own scattering they differed by 39%, with no sign wrong, in the 14 that gave a value. Most of the measurements are of films or were read off figures, and three doubtful ones were left out. Other studies of three of our worst misses, which we looked for only afterwards, differ from those used by up to tenfold and lie nearer to ours, so these figures may overstate our errors up to twofold.", "doubts": ["Some of these results are doubtful; see the notes after them."], "with_the_phonons'_scattering": "Its phonons weren't calculated, so its stability is unchecked too.", "Hall_coefficient_at_295_K_for_assumed_scattering_1e-10_m3_C": {"r²SCAN": {"equal_mean_free_paths": {"xx": 64.2, "xz": 26.5, "yy": -29.9, "zx": 24.6, "zz": -20.9, "mean": 4.49}, "equal_relaxation_times": {"xx": 94.6, "xz": 20.7, "yy": 13.2, "zx": 21.8, "zz": 5.32, "mean": 37.7}}, "PBEsol": {"equal_mean_free_paths": {"xx": 39.6, "xz": 11.3, "yy": -24.1, "zx": 13.4, "zz": -2.14, "mean": 4.42}, "equal_relaxation_times": {"xx": 57.6, "xz": 6.84, "yy": 1.51, "zx": 10.5, "zz": 15.4, "mean": 24.8}}, "LAK": {"equal_mean_free_paths": {"xx": 75.2, "xz": 32.4, "yy": -16.1, "zx": 24.1, "zz": -30.6, "mean": 9.48}, "equal_relaxation_times": {"xx": 122.0, "xz": 27.2, "yy": 34.7, "zx": 17.6, "zz": 2.06, "mean": 53.0}}, "HSE06": {"equal_mean_free_paths": {"xx": 71.8, "xz": 29.6, "yy": -9.46, "zx": 24.9, "zz": -32.7, "mean": 9.87}, "equal_relaxation_times": {"xx": 120.0, "xz": 23.2, "yy": 36.0, "zx": 17.6, "zz": 2.24, "mean": 52.7}}, "r²SCAN with spin–orbit coupling": {"equal_mean_free_paths": {"xx": 65.7, "xz": 26.6, "yy": -29.4, "zx": 25.0, "zz": -20.6, "mean": 5.24}, "equal_relaxation_times": {"xx": 94.0, "xz": 20.1, "yy": 12.8, "zx": 21.6, "zz": 5.38, "mean": 37.4}}}, "its_mean_for_equal_paths": {"sign": "All 5 methods with a value have it positive, though they share that assumption.", "range_across_methods_1e-10_m3_C": 5.45, "as_percent_of_their_mean_size": 81.0}, "from_that_mean": {"PBEsol": {"sign": "as of holes", "Hall_density_1e22_per_cm3": 1.41, "Hall_density_per_atom": 0.343, "Hall_mobility_for_each_nm_of_path_cm2_V_s": 0.756}, "LAK": {"sign": "as of holes", "Hall_density_1e22_per_cm3": 0.659, "Hall_density_per_atom": 0.16, "Hall_mobility_for_each_nm_of_path_cm2_V_s": 0.864}, "HSE06": {"sign": "as of holes", "Hall_density_1e22_per_cm3": 0.632, "Hall_density_per_atom": 0.154, "Hall_mobility_for_each_nm_of_path_cm2_V_s": 0.94}}, "by_band_in_r²SCAN_for_equal_paths": {"about": "The bands near the Fermi level, upwards in energy, but for those with next to no part. Two that a screw axis sticks together on a face of the zone count as one.", "bands": [{"percent_of_the_conductivity": 0.1, "part_of_the_mean_Hall_coefficient_1e-10_m3_C": 0.415}, {"percent_of_the_conductivity": 49.4, "part_of_the_mean_Hall_coefficient_1e-10_m3_C": 73.3}, {"percent_of_the_conductivity": 47.7, "part_of_the_mean_Hall_coefficient_1e-10_m3_C": -61.5}, {"percent_of_the_conductivity": 2.7, "part_of_the_mean_Hall_coefficient_1e-10_m3_C": -7.65}, {"percent_of_the_conductivity": 0.0, "part_of_the_mean_Hall_coefficient_1e-10_m3_C": -0.029}]}, "magnetoresistance": {"about": "The rise of the resistivity in a field, in % and to no finer than 0.001, for equal paths. It depends only on the field times the path. A mean is over fields and currents along x, y and z. These values have no lab check.", "transverse_mean": {"r²SCAN": {"100 T nm": 7.2, "1000 T nm": 200.0}, "PBEsol": {"100 T nm": 6.9, "1000 T nm": 180.0}, "LAK": {"100 T nm": 7.8, "1000 T nm": 220.0}, "HSE06": {"100 T nm": 7.9, "1000 T nm": 230.0}, "r²SCAN with spin–orbit coupling": {"100 T nm": 7.1, "1000 T nm": 200.0}}, "longitudinal_mean": {"r²SCAN": {"100 T nm": 3.3, "1000 T nm": 44.0}, "PBEsol": {"100 T nm": 3.3, "1000 T nm": 44.0}, "LAK": {"100 T nm": 3.4, "1000 T nm": 45.0}, "HSE06": {"100 T nm": 3.6, "1000 T nm": 48.0}, "r²SCAN with spin–orbit coupling": {"100 T nm": 3.1, "1000 T nm": 43.0}}, "in_r²SCAN_at_100_T_nm": {"field along x": {"current along x": 3.3, "current along y": 9.2, "current along z": 7.1}, "field along y": {"current along x": 6.0, "current along y": 3.3, "current along z": 5.7}, "field along z": {"current along x": 6.3, "current along y": 9.0, "current along z": 3.2}}}, "Fermi_surface": {"r²SCAN": {"rho_lambda_1e-16_ohm_m2": {"xx": 86.2, "xz": -3.85, "yy": 75.7, "zx": -3.85, "zz": 106.0, "mean": 87.6}, "mean_speed_1e5_m_s": 3.76, "ballistic_conductance_1e15_S_m2": {"(001)": 0.0744, "(100)": 0.0856, "(010)": 0.092, "(110)": 0.0925, "(101)": 0.0841, "(011)": 0.0914, "(111)": 0.0922}}, "PBEsol": {"rho_lambda_1e-16_ohm_m2": {"xx": 51.7, "xz": -10.1, "yy": 56.3, "zx": -10.1, "zz": 75.3, "mean": 58.5}, "mean_speed_1e5_m_s": 3.57, "ballistic_conductance_1e15_S_m2": {"(001)": 0.11, "(100)": 0.14, "(010)": 0.13, "(110)": 0.133, "(101)": 0.141, "(011)": 0.129, "(111)": 0.133}}, "LAK": {"rho_lambda_1e-16_ohm_m2": {"xx": 129.0, "xz": 10.0, "yy": 85.2, "zx": 10.0, "zz": 129.0, "mean": 110.0}, "mean_speed_1e5_m_s": 3.76, "ballistic_conductance_1e15_S_m2": {"(001)": 0.0602, "(100)": 0.0612, "(010)": 0.078, "(110)": 0.0772, "(101)": 0.0591, "(011)": 0.078, "(111)": 0.0764}}, "HSE06": {"rho_lambda_1e-16_ohm_m2": {"xx": 123.0, "xz": 5.79, "yy": 82.4, "zx": 5.79, "zz": 122.0, "mean": 105.0}, "mean_speed_1e5_m_s": 4.15, "ballistic_conductance_1e15_S_m2": {"(001)": 0.0639, "(100)": 0.0645, "(010)": 0.0814, "(110)": 0.0802, "(101)": 0.0631, "(011)": 0.0813, "(111)": 0.0796}}, "r²SCAN with spin–orbit coupling": {"rho_lambda_1e-16_ohm_m2": {"xx": 86.6, "xz": -4.15, "yy": 76.2, "zx": -4.15, "zz": 106.0, "mean": 88.0}, "mean_speed_1e5_m_s": 3.74, "ballistic_conductance_1e15_S_m2": {"(001)": 0.0741, "(100)": 0.0852, "(010)": 0.0914, "(110)": 0.092, "(101)": 0.0839, "(011)": 0.0909, "(111)": 0.0917}}}, "at_0_K": {"Hall_coefficient_1e-10_m3_C": {"r²SCAN": {"equal_mean_free_paths": {"xx": 86.2, "xz": 40.1, "yy": -44.7, "zx": 35.3, "zz": -30.9, "mean": 3.52}, "equal_relaxation_times": {"xx": 119.0, "xz": 30.5, "yy": 18.7, "zx": 30.5, "zz": 3.99, "mean": 47.3}}, "PBEsol": {"equal_mean_free_paths": {"xx": 53.2, "xz": 10.5, "yy": -36.8, "zx": 16.2, "zz": -6.27, "mean": 3.37}, "equal_relaxation_times": {"xx": 67.5, "xz": 6.87, "yy": -0.321, "zx": 11.8, "zz": 17.7, "mean": 28.3}}, "LAK": {"equal_mean_free_paths": {"xx": 70.5, "xz": 45.0, "yy": -21.8, "zx": 34.4, "zz": -38.8, "mean": 3.29}, "equal_relaxation_times": {"xx": 153.0, "xz": 42.5, "yy": 57.8, "zx": 27.9, "zz": -3.83, "mean": 69.0}}, "HSE06": {"equal_mean_free_paths": {"xx": 60.5, "xz": 42.3, "yy": -12.0, "zx": 35.5, "zz": -50.4, "mean": -0.623}, "equal_relaxation_times": {"xx": 145.0, "xz": 35.6, "yy": 51.1, "zx": 27.5, "zz": -6.25, "mean": 63.3}}, "r²SCAN with spin–orbit coupling": {"equal_mean_free_paths": {"xx": 87.5, "xz": 40.4, "yy": -44.9, "zx": 35.9, "zz": -31.2, "mean": 3.79}, "equal_relaxation_times": {"xx": 120.0, "xz": 30.3, "yy": 18.7, "zx": 30.8, "zz": 4.06, "mean": 47.6}}}, "largest_change_of_a_component_with_finer_meshes_and_sheets_in_r²SCAN": {"equal_mean_free_paths": {"1e-10_m3_C": 0.099, "percent_of_the_largest_component": 0.1}, "equal_relaxation_times": {"1e-10_m3_C": 0.28, "percent_of_the_largest_component": 0.2}}}, "copper_calculated_likewise": {"Hall_coefficient_at_295_K_1e-10_m3_C": {"with_the_phonons'_scattering": {"r²SCAN": -0.399, "PBEsol": -0.389, "RPBE": -0.477}, "equal_mean_free_paths": {"r²SCAN": -0.357, "PBEsol": -0.358, "LAK": -0.35, "HSE06": -0.375}, "equal_relaxation_times": {"r²SCAN": -0.452, "PBEsol": -0.453, "LAK": -0.444, "HSE06": -0.472}}, "transverse_magnetoresistance_at_100_T_nm_percent": {"r²SCAN": 0.027, "PBEsol": 0.027, "LAK": 0.027, "HSE06": 0.028}}, "structure_in_r²SCAN": {"conventional_cell": {"lengths_A": [12.0902, 4.6267, 15.6791], "angles_deg": [90.0, 94.85, 90.0]}, "primitive_vectors_A": [[6.0451, -2.3134, 0.0], [6.0451, 2.3134, 0.0], [-1.3257, 0.0, 15.623]], "fractional_sites": [["Ba", 0.0597, 0.0597, 0.3655], ["Ba", 0.9403, 0.9403, 0.6345], ["Ba", 0.1585, 0.1585, 0.0898], ["Ba", 0.8415, 0.8415, 0.9102], ["Mg", 0.1042, 0.1042, 0.8447], ["Mg", 0.8958, 0.8958, 0.1553], ["Mg", 0.2192, 0.2192, 0.5688], ["Mg", 0.7808, 0.7808, 0.4312], ["Mg", 0.3388, 0.3388, 0.2949], ["Mg", 0.6612, 0.6612, 0.7051], ["Si", 0.2788, 0.2788, 0.7455], ["Si", 0.7212, 0.7212, 0.2545], ["Si", 0.4009, 0.4009, 0.4701], ["Si", 0.5991, 0.5991, 0.5299], ["Si", 0.4407, 0.4407, 0.0576], ["Si", 0.5593, 0.5593, 0.9424], ["Si", 0.4754, 0.4754, 0.7955], ["Si", 0.5246, 0.5246, 0.2045]]}, "notes_on_the_results": {"doubts": ["For a field along at least one axis, the Hall coefficient's sign depends on the scattering.", "In r²SCAN its bands' parts of the mean Hall coefficient for equal paths nearly cancel, so unequal scattering could change even its sign."]}, "run_times": ["r²SCAN relaxation of the crystal, with a search for lower electronic states, in our DFT code (18 atoms): 1,269 s on 32 vCPUs (Intel Xeon).", "r²SCAN Fermi sheets at 295 K, with their orbits in a magnetic field, in our DFT code, in which at least one calculation stopped for want of memory: 274 s on 16 vCPUs (Intel Xeon).", "r²SCAN Fermi sheets at 295 K, with their orbits in a magnetic field, in our DFT code (18 atoms): 93 s on 16 vCPUs (Intel Xeon).", "r²SCAN Fermi sheets at 0 K, with their orbits in a magnetic field, in our DFT code, 2 runs (18 atoms): 109 to 151 s each on 16 vCPUs (AMD EPYC, Intel Xeon).", "PBEsol Fermi sheets at 295 K, with their orbits in a magnetic field, in our DFT code, in which at least one calculation stopped for want of memory: 368 s on 16 vCPUs (Intel Xeon).", "PBEsol Fermi sheets at 295 K, with their orbits in a magnetic field, in our DFT code (18 atoms): 170 s on 16 vCPUs (AMD EPYC).", "PBEsol Fermi sheets at 0 K, with their orbits in a magnetic field, in our DFT code (18 atoms): 137 s on 16 vCPUs (Intel Xeon).", "LAK Fermi sheets at 295 K, with their orbits in a magnetic field, in our DFT code (18 atoms): 440 s on 16 vCPUs (Intel Xeon).", "LAK Fermi sheets at 0 K, with their orbits in a magnetic field, in our DFT code (18 atoms): 94 s on 16 vCPUs (Intel Xeon).", "HSE06 Fermi sheets at 295 K, with their orbits in a magnetic field, in our DFT code (18 atoms): 347 s on 16 vCPUs (AMD EPYC).", "HSE06 Fermi sheets at 0 K, with their orbits in a magnetic field, in our DFT code (18 atoms): 164 s on 16 vCPUs (Intel Xeon).", "r²SCAN with spin–orbit coupling Fermi sheets at 295 K, with their orbits in a magnetic field, in our DFT code, in which at least one calculation stopped for want of memory: 799 s on 16 vCPUs (Intel Xeon).", "r²SCAN with spin–orbit coupling Fermi sheets at 295 K, with their orbits in a magnetic field, in our DFT code (18 atoms): 381 s on 16 vCPUs (Intel Xeon).", "r²SCAN with spin–orbit coupling Fermi sheets at 0 K, with their orbits in a magnetic field, in our DFT code (18 atoms): 195 s on 16 vCPUs (AMD EPYC).", "r²SCAN Fermi sheets at 295 K, for the sum over their triangles, in our DFT code (18 atoms): 903 s on 16 vCPUs (Intel Xeon).", "PBEsol Fermi sheets at 295 K, for the sum over their triangles, in our DFT code (18 atoms): 185 s on 16 vCPUs (Intel Xeon).", "r²SCAN with spin–orbit coupling Fermi sheets at 295 K, for the sum over their triangles, in our DFT code (18 atoms): 356 s on 16 vCPUs (AMD EPYC)."]}